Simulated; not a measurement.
{"formula": "Ag6SiO4(SO4)", "space_group": "I4_1/amd", "property": "band gap under pressure", "method": {"name": "r²SCAN, from cells of slightly less and more volume with the shape and atoms relaxed, at 0 K", "program": "dft", "known_error": "In our tests of r²SCAN on nine mostly stiff crystals without moments, the gap's dE/d ln V was on average 1.0 eV from the measured one and its dE/dP 7 meV per GPa, though a soft crystal's error per GPa can be many times that."}, "notes": ["The remaining notes are on the crystal's structure and ground state.", "r²SCAN puts Cu's and Ag's filled d levels too high, so such a compound's gap is typically 0.8 to 1.5 eV too narrow, and can close."], "caution": "Some of these results are doubtful; see the notes after them.", "values": {"gap_slope_with_pressure_meV_per_GPa": 2.1, "gap_slope_with_log_volume_eV": -0.18, "least_direct_gap_slope_with_log_volume_eV": -0.18, "hydrostatic_bulk_modulus_GPa": 85.0}, "structure": {"origin_choice": 2, "cell": {"a": 6.932, "c": 18.061}, "sites": [["Ag", "8e", 0, 0.25, 0.1094], ["Ag", "16f", 0.2068, 0, 0], ["Si", "4a", 0, 0.75, 0.125], ["S", "4b", 0, 0.25, 0.375], ["O", "16h", 0, 0.0543, 0.8237], ["O", "16h", 0, 0.0749, 0.4224]], "relaxed_in": "r²SCAN", "starting_structure": "a measured one from the Crystallography Open Database"}, "ground_state": {"method": "r²SCAN", "program": "dft", "energy_above_hull_meV_per_atom": 0, "band_gap_eV": 0.09, "magnetic_order": "none"}, "notes_on_the_results": {"notes": ["With 1% less and more volume (steps of 0.01 in ln V), and the shape and atoms relaxed, the pressure changes by +0.87 and −0.82 GPa, which is a bulk modulus of 85.0 GPa. Each 1% of volume changes a by 0.39% and c by 0.21%.", "The r²SCAN gap changes by +2 meV when squeezed and by −2 meV when stretched, so dE/d ln V is −0.18 eV and dE/dP is 2.1 meV per GPa.", "The gap stays direct, so the least direct gap has nearly the same slope.", "A slope of under 1 eV in the volume is within the method's error, so even its sign is unsure."]}, "run_times": {"this_property": ["r²SCAN relaxation in a fixed cell, 5 runs (32 atoms, 200 k-points): from 24 s (1 step) to 1.8 min (5 steps) on 16 vCPUs, summing to 5.5 min.", "r²SCAN single point with band energies, 3 runs (32 atoms, 147 k-points, bands at 60 k-points): 15 to 40 s each on 16 vCPUs, summing to 72 s.", "Together these used 1.8 vCPU-hours."]}}